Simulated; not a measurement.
{"formula": "Nb2P4O15", "space_group": "P2_1", "property": "point defect", "of": {"defect": "O vacancy", "site": ["O", "2a", 0.4818, 0.7692, 0.7213]}, "method": {"name": "r²SCAN supercell at one k-point, searched from several starting structures in PBEsol, corrected for its size, and set against HSE06's band edges", "program": "VASP 6.6.1, with our DFT code for the band edges and the permittivity, and pydefect 0.10.1 for the correction", "known_error": "Seven anion vacancies' levels were 0.6 eV from measured ones on average; formation energies were 0.5 eV off for Schottky and Frenkel pairs, nearly all in halides, and a like calculation of neutral oxygen vacancies was 0.8 eV off."}, "notes": ["Only the nearest neighbours are listed, so longer bonds may be left out. In such a compound of Nb, HSE06's gap may be too wide as well as too narrow, and the levels' depths err with it. The edges' error also passes into the formation energies of charged states, and of those with a shallow or localised carrier.", "The remaining notes are on the crystal's structure and ground state.", "In a wide-gap oxide of Ti, V, Nb, Ta, Mo or W, the gap in r²SCAN is typically 0 to 15% below the measured edge of absorption, by our tests."], "caution": "Some of these results are doubtful; see the notes after them.", "structure": {"cell": {"a": 8.435, "b": 6.649, "c": 10.951, "beta": 105.79}, "sites": [["Nb", "2a", 0.1961, 0, 0.4017], ["Nb", "2a", 0.2158, 0.9766, 0.8975], ["P", "2a", 0.1732, 0.6731, 0.1432], ["P", "2a", 0.1901, 0.2971, 0.6577], ["P", "2a", 0.413, 0.6149, 0.6113], ["P", "2a", 0.4163, 0.3512, 0.1456], ["O", "2a", 0.0153, 0.5566, 0.094], ["O", "2a", 0.0355, 0.4152, 0.5983], ["O", "2a", 0.1606, 0.2149, 0.3159], ["O", "2a", 0.1707, 0.809, 0.7769], ["O", "2a", 0.1735, 0.809, 0.2534], ["O", "2a", 0.1993, 0.2271, 0.7909], ["O", "2a", 0.2193, 0.1273, 0.5739], ["O", "2a", 0.2218, 0.7826, 0.0376], ["O", "2a", 0.2815, 0.7108, 0.5113], ["O", "2a", 0.3089, 0.1986, 0.0661], ["O", "2a", 0.319, 0.5193, 0.1975], ["O", "2a", 0.3451, 0.4425, 0.6823], ["O", "2a", 0.4463, 0.0215, 0.4294], ["O", "2a", 0.464, 0.957, 0.9143], ["O", "2a", 0.4818, 0.7692, 0.7213]], "relaxed_in": "r²SCAN", "starting_structure": "a calculated one from the Materials Project"}, "values": {"host_band_gap_eV": 5.34, "stable_charges": [2, 1, 0], "further_charges_may_be_stable": true, "transition_levels": [{"charges": "+2/+1", "above_valence_band_eV": 3.15, "below_conduction_band_eV": 2.19, "kind": "electron localised at the defect"}, {"charges": "+1/0", "above_valence_band_eV": null, "below_conduction_band_eV": null}], "formation_energy_with_fermi_level_at_valence_band_top_eV": {"+2": -5.55, "+1": -2.4, "0": 1.81}, "formation_energy_with_fermi_level_in_mid_gap_eV": -0.21, "growth_for_these_energies": {"favours_the_defect": "most", "chemical_potentials_from_elements_at_0_K_eV": {"O": -2.53}, "in_equilibrium_with": ["the phases into which the crystal would decompose, in its place", "solid P₂O₅ from the Materials Project", "solid Nb₅O₂(PO₄)₇", "solid Nb₂(PO₄)₃ from the Materials Project"]}, "opposite_growth": {"chemical_potentials_from_elements_at_0_K_eV": {"O": -1.1}, "in_equilibrium_with": ["the phases into which the crystal would decompose, in its place", "O₂ gas at 1000 K and 1 bar"], "adds_to_formation_energy_eV": 1.43}, "unpaired_electrons": {"+2": 0, "+1": 1, "0": 0}, "capture_of_a_carrier": {"charge_before": 1, "captures": "hole", "zero_phonon_line_eV": 3.15, "relaxation_energy_eV": 1.05, "mean_phonon_energy_meV": 114, "huang_rhys_factor": null, "classical_barrier_to_nonradiative_capture_eV": 1.06, "emission_peak_if_radiative_eV": 2.11, "emission_width_at_300_K_eV": 0.82}}, "ground_state": {"method": "r²SCAN", "program": "our DFT code", "energy_above_hull_meV_per_atom": 15, "magnetic_order": "none"}, "notes_on_the_results": {"notes": ["Charges from +2 to 0 were calculated, in a supercell of 84 atoms whose images lie 10.7 Å apart. There, at one mean-value k-point, away from Γ, VASP relaxed ten defect structures with PBEsol, and then, with r²SCAN, the best at each charge that the defect held. A relaxation stops, often at its first step in the second functional, once it is predicted to gain under 4 meV more in the first or 8 meV in the second, and that gain is counted. One that runs out of steps may have up to 50 meV left. The size correction (after Kumagai and Oba) uses a static permittivity of 6.6 to 8.3 by axis. Of three sites it is on the one that is lowest at a charge of +2, by 0.47 and 4.07 eV in PBEsol. Its other charges were started only there, and on another site its levels may differ. Of the 30 sites that O has, only three were calculated.", "Aligned by the mean electrostatic potential, HSE06's valence-band top lies 0.81 eV below r²SCAN's, and its conduction-band bottom 0.46 eV above r²SCAN's, whose gap is 4.08 eV with the supercell's settings. Unless it is said below, a deep level stays put while those edges move, so its depth changes by that edge's shift.", "At the level (+2/+1) the electron is localised on a single Nb (one with 6 O neighbours). Its energy is taken from the orbital that it fills, in the distorted cell with that orbital empty, since r²SCAN would spread it out, and moves with the conduction-band bottom from r²SCAN to HSE06. The level (+1/0) isn't settled, since if the localised electron comes out too deep, it comes out too near the conduction band. The crossing (+2/0) doesn't depend on that, and lies 3.68 eV above the valence-band top.", "At a charge of +2, one O atom nearby moves 1.7 Å, to lie between two empty sites, and then has 1 P at 1.58 Å and 1 Nb at 2.03 Å, while 2 other O atoms move 1.1 to 1.2 Å. At a charge of 0, its 2 nearest P (at first 1.57 Å away) move by 0.2 to 0.5 Å inwards. At a charge of +1 the defect has the localised electron. 82% of its orbital is on one Nb. The Nb's 6 bonds to O, of 1.96 to 2.04 Å, lengthen by between 0.03 and 0.08 Å.", "These energies put the crystal 15 meV per atom above its competing phases of other formulas, which is within the functional's error, so it is taken as level with them, which narrows the chemical potentials' range or fixes them.", "At a charge of +1 the defect can capture a hole from the valence-band top, which frees 3.15 eV. The atoms then move, by 2.5 amu^½ Å in mass-weighted distance, and give 1.05 eV to phonons, so the emission peaks at 2.11 eV. Of that relaxation, 0.56 eV is the correction for the cell's size, mostly for the ions' polarisation beyond it. The motion and its forces are only those within the cell. By the forces that set off that motion, the phonons' mean energy is 114 meV, and so the Huang–Rhys factor is 9.1. That makes the band 0.81 eV wide at half its height in the cold, and 0.82 eV at 300 K. The two states' parabolas cross 1.1 eV up, which is the classical barrier to capture without light. Any error in HSE06's gap passes into these energies. Stiff modes rule the phonons' mean energy, and far softer ones the atoms' motion, so that Huang–Rhys factor can't be trusted. The hole is taken from its band's edge, though by this method it first traps itself in this crystal, by 1.08 eV, which would lower the zero-phonon line by as much. In our tests in GaN, this method's emission peaks were 0.15 to 0.9 eV too low.", "No run was made at a negative charge, since the search stops where PBEsol shows no level of the defect's own for more electrons, so such a state isn't ruled out.", "By this method an electron also traps itself in the perfect crystal, by 0.84 eV, so no more than the rest of its depth binds it to the defect.", "These numbers aren't settled, and are only for information. Counted from the valence-band top, the runs put the level (+1/0) at 4.21 eV.", "O₂ is taken as no richer than at 1000 K and 1 bar, and all else is at 0 K. With the Fermi level less than 2.78 eV above the valence-band top its energy is below zero, so it would form until it had pushed the Fermi level back.", "The remaining notes are on the crystal's structure and ground state.", "The crystal's relaxation began in space group P1 with 42 atoms in the primitive cell, and ended within 0.03 Å of the higher symmetry of space group P2_1."]}, "run_times": {"this_property": ["Our DFT code, r²SCAN single point, 2 runs (42 atoms): 22 s (18 k-points) and 73 s (72 k-points) on 16 vCPUs (Intel Xeon).", "Our DFT code, HSE06 single point with band energies (42 atoms, 12 k-points, bands at 1 k-point): 7.6 min on 16 vCPUs (Intel Xeon).", "Our DFT code, r²SCAN single point with band energies (42 atoms, 45 k-points, bands at 4 k-points): 46 s on 16 vCPUs (Intel Xeon).", "Our DFT code, r²SCAN DFPT Γ-point phonons, permittivity and Born charges with their ground state (42 atoms, 18 k-points, further k-points of its own for the field's response): 4.5 min on 16 vCPUs (AMD EPYC).", "pydefect, finite-size charge corrections, 14 runs: 2 to 6 s each on 4 vCPUs, summing to 42 s.", "Its runs, timed or not, include those on the perfect crystal, and any on an element, but not those behind its hull of competing phases."]}}